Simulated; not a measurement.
{"formula": "C14H9BrN2O2", "space_group": "P2_1", "property": "band gap", "method": {"name": "HSE06, without phonons or spin–orbit coupling, but for the values that name the coupling", "program": "dft", "known_error": ""}, "notes": ["HSE06's band edges were sought on its k-mesh, at points where the ground state's bands lie at or near their edges, and where its own levels pointed to a narrower gap. So a place that symmetry doesn't fix is usually taken from those bands, and is only rough.", "Coordinates of k are in the reciprocal axes of the conventional cell."], "structure": {"cell": {"a": 6.255, "b": 4.985, "c": 19.01, "beta": 97.92}, "sites": [["C", "2a", 0.0076, 0.0222, 0.3725], ["C", "2a", 0.0235, 0.882, 0.8001], ["C", "2a", 0.0377, 0.1934, 0.7264], ["C", "2a", 0.0466, 0.7992, 0.0817], ["C", "2a", 0.0689, 0.6742, 0.8524], ["C", "2a", 0.0934, 0, 0.1315], ["C", "2a", 0.0753, 0.7198, 0.5876], ["C", "2a", 0.1239, 0.4002, 0.6841], ["C", "2a", 0.164, 0.2737, 0.9532], ["C", "2a", 0.2827, 0.6443, 0.887], ["C", "2a", 0.291, 0.792, 0.6046], ["C", "2a", 0.3269, 0.443, 0.938], ["C", "2a", 0.34, 0.4756, 0.6998], ["C", "2a", 0.4244, 0.6724, 0.66], ["H", "2a", -0.0261, 0.8142, 0.5437], ["H", "2a", 0.1741, 0.9589, 0.386], ["H", "2a", 0.1714, 0.6621, 0.0699], ["H", "2a", 0.2, 0.1183, 0.9929], ["H", "2a", 0.2559, 0.0271, 0.1586], ["H", "2a", 0.3891, 0.9281, 0.8345], ["H", "2a", 0.4434, 0.3772, 0.7424], ["H", "2a", 0.4087, 0.2324, 0.3279], ["H", "2a", 0.4903, 0.4208, 0.965], ["O", "2a", 0.1791, 0.4273, 0.2304], ["O", "2a", 0.445, 0.8027, 0.8731], ["N", "2a", 0.169, 0.6362, 0.2797], ["N", "2a", 0.1633, 0.0412, 0.7761], ["Br", "2a", 0.4075, 1.0599, 0.5499]], "relaxed_in": "r²SCAN+rVV10", "starting_structure": "a measured one from the Crystallography Open Database"}, "values": {"band_gap_eV": 3.82, "gap_type": "indirect", "valence_top_at": "near k = (0.49, 0.46, −0.51)", "conduction_bottom_at": "near k = (0.33, 0, 0.33)", "least_direct_gap_eV": 3.87, "least_direct_gap_at": "near k = (0.49, 0.46, −0.51)", "band_gap_with_spin_orbit_eV": 3.81}, "ground_state": {"method": "r²SCAN+rVV10", "program": "dft", "energy_above_hull_meV_per_atom": 322, "band_gap_eV": 3.08, "magnetic_order": "none"}, "notes_on_the_results": {"notes": ["The gap with spin–orbit coupling is HSE06's, less the 0.01 eV that the coupling takes from the gap in r²SCAN on this structure.", "The remaining notes are on the crystal's structure and ground state.", "Its volume ends 7% smaller than in the measured structure from which it began. The calculation leaves out thermal and zero-point expansion."]}, "run_times": {"this_property": ["HSE06 single point with band energies (56 atoms, 12 k-points, bands at 10 k-points): 38 s on 16 vCPUs (AMD EPYC).", "r²SCAN single point, 2 runs (56 atoms): 8 s (18 k-points) and 20 s (72 k-points) on 16 vCPUs (AMD EPYC).", "r²SCAN single point with band energies, 4 runs (56 atoms, 18 k-points): from 12 s (bands at 10 k-points) to 33 s (bands at 37 k-points) on 16 vCPUs, summing to 92 s.", "r²SCAN+SOC single point with band energies (56 atoms, 18 k-points, with a search for the band edges over many further k-points): 4.4 min on 16 vCPUs (Intel Xeon).", "Together these used 1.9 vCPU-hours.", "Of these, the runs added for a study of the band edges with spin–orbit coupling (methods run: r²SCAN, r²SCAN+SOC) used 1.7 vCPU-hours.", "A calculation may also rest on runs that weren't added for it."]}}